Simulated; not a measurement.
{"pair": "Ru–In", "atomic_numbers": [44, 49], "series": ["Short-range repulsion between Ru and another atom", "Short-range repulsion between In and another atom"], "about": "The energy of two neutral atoms as they're pushed together, over that of the separate atoms in the same method. It sets how an ion scatters and slows in plasma etching, sputtering and implantation. Each value is that of the lowest electronic state found with the nuclei at rest. A real collision can be too fast to stay in that state, and can eject electrons, and in a solid the neighbours change the last few eV.", "method": "All-electron calculations in PySCF, spin-unrestricted, with scalar relativity (spin-free X2C), Gaussian nuclei, density fitting and no spin–orbit coupling. The basis is Dyall's uncontracted all-electron triple-zeta one, to which we added even-tempered diffuse functions, and d and f functions in its gaps. It has no counterpoise correction. Of the functionals, r²SCAN is the main one, and only ωB97M-V has a term for dispersion.", "search": "At each distance r²SCAN searched the spins and the numbers of filled σ, π, δ and φ orbitals, in the like double-zeta basis, with real orbitals and the symmetry C2v. It moved one electron at a time, tried the neighbouring distances' configurations and orbitals, and tried opposite spins on the two atoms. The other methods ranked up to twelve of its configurations within 2 eV of its lowest, in that basis. Its own lowest few and each of theirs were then run in the triple-zeta basis, where each method gives its lowest. They all start from r²SCAN's orbitals, so they can miss a state that it puts higher or lacks, as where Hartree–Fock would part the two spins further, or slide into another of the same symmetry. No solution's stability was tested, so one may be a saddle point, and too high. For each free atom, up to eight within 2 eV were run in every method. A d-block atom was also run from every high-spin filling of its s and d orbitals, and of their hybrids. Under about 100 eV, Hartree–Fock then made a like search of its own for the pair, and gives the lower of its two results. MP2 and CCSD(T) weren't run on that search's states.", "correlated_methods": "CCSD(T) is unrestricted MP2 in the triple-zeta basis, plus the difference between CCSD(T) and MP2 in the double-zeta one, without its highest empty orbitals. For the pair it's the lowest over the configurations that are lowest in r²SCAN, ωB97M-V or MP2. A run with an amplitude over 0.6 has broken down, and isn't counted, for the pair or for an atom. CCSD(T) also needs the same Hartree–Fock determinant in both bases. So under 100 eV it isn't given where a jump in the difference between their MP2 correlation energies suggests otherwise, as at about 0.2% of points. MP2 and CCSD(T) correlate the outer 27 of the 93 electrons, and are given only at distances where a gap still lies between those and the rest. In MP2 tests of four heavy pairs that freeze shallow shells, that raised the repulsion by up to 4% at 20 to 110 eV, and by up to 16% at a few eV.", "formulas": "ZBL, Kr–C and Molière aren't calculations of this pair. They're the general screened Coulomb formulas that simulators of sputtering and implantation use, with the last two on Firsov's screening length, as in SDTrimSP's manual (Mutzke et al., report IPP 2019-02).", "numerical_checks": "A sample of 89 pairs was searched again, about twice as widely. Atoms with open d shells are the hardest to search, and there is one such atom in 39 of those pairs, and two in 14. Of the sample's 1845 distances, the second search was over 0.05 eV lower at 5 (at worst by 0.08 eV, for Mg–La at 2.2 Å, or 4% of its energy of 2.11 eV), and the first at 4 (at worst by 0.12 eV, for Br–Zr at 2 Å, or 7.1% of its energy of -1.67 eV). At 24 test geometries of 12 pairs, a much finer grid, exact integrals on the same density, and dropping fewer nearly dependent functions each moved r²SCAN's repulsion by at most 0.004 eV, and at most 0.7%.", "lab_check": "This sort of pair hasn't been checked against measurements, which we have only for pairs of noble gases. Pairs of noble gases missed our check against 26 curves of 14 pairs, which were fitted to the scattering of fast beams between 1954 and 1974, and mostly come from one review (Leonas, Sov. Phys. Usp. 15, 266 (1973)). At the middles of those curves, from 0.4 to 78 eV, r²SCAN's closest approach is off by a mean 5.4% (the mark was 5%, the signed mean is +3.7% and the worst 13%), CCSD(T)'s by 5.4% and the ZBL formula's by 9.7%. In its changes between pairs, of a mean 0.61 Å, r²SCAN is off by 21% (the mark was a third), with the right sign in 219 of the 222 over 0.1 Å.", "doubts": ["Some of these results are doubtful; see the notes after them."], "free_atoms_in_r²SCAN": {"Ru": {"spin": 4, "highest_filled_level_eV": -4.29}, "In": {"spin": 1, "highest_filled_level_eV": -3.06}}, "energies_eV": [{"distance_Å": 0.35, "r²SCAN": 8463.4, "LDA": 8438.7, "PBE0": 8457.7, "ωB97M-V": 8462.8, "Hartree–Fock": 8478.7, "ZBL": 8508.8, "Kr–C": 7968.5, "Molière": 8933.0}, {"distance_Å": 0.4, "r²SCAN": 5807.3, "LDA": 5786.3, "PBE0": 5803.1, "ωB97M-V": 5806.9, "Hartree–Fock": 5820.3, "ZBL": 5881.7, "Kr–C": 5479.0, "Molière": 6421.1}, {"distance_Å": 0.45, "r²SCAN": 4163.6, "LDA": 4146.6, "PBE0": 4160.8, "ωB97M-V": 4164.0, "Hartree–Fock": 4176.2, "ZBL": 4180.0, "Kr–C": 3867.2, "Molière": 4715.9}, {"distance_Å": 0.5, "r²SCAN": 3086.6, "LDA": 3073.1, "PBE0": 3084.9, "ωB97M-V": 3087.6, "Hartree–Fock": 3097.9, "ZBL": 3038.2, "Kr–C": 2789.5, "Molière": 3518.8}, {"distance_Å": 0.6, "r²SCAN": 1765.8, "LDA": 1754.5, "PBE0": 1764.1, "ωB97M-V": 1766.2, "Hartree–Fock": 1776.4, "ZBL": 1691.5, "Kr–C": 1528.8, "Molière": 2026.0}, {"distance_Å": 0.7, "r²SCAN": 1014.0, "LDA": 1005.3, "PBE0": 1012.6, "ωB97M-V": 1014.3, "Hartree–Fock": 1021.8, "ZBL": 992.6, "Kr–C": 883.5, "Molière": 1203.2}, {"distance_Å": 0.8, "r²SCAN": 593.1, "LDA": 586.8, "PBE0": 592.2, "ωB97M-V": 593.4, "Hartree–Fock": 598.6, "ZBL": 605.7, "Kr–C": 530.7, "Molière": 730.2}, {"distance_Å": 0.9, "r²SCAN": 364.2, "LDA": 359.3, "PBE0": 363.6, "ωB97M-V": 364.4, "Hartree–Fock": 368.8, "MP2": 363.4, "CCSD(T)": 364.6, "ZBL": 381.2, "Kr–C": 327.9, "Molière": 450.3}, {"distance_Å": 1.0, "r²SCAN": 233.3, "LDA": 229.0, "PBE0": 233.0, "ωB97M-V": 233.5, "Hartree–Fock": 238.1, "MP2": 232.3, "CCSD(T)": 233.7, "ZBL": 246.1, "Kr–C": 206.9, "Molière": 281.2}, {"distance_Å": 1.1, "r²SCAN": 152.3, "LDA": 148.4, "PBE0": 152.2, "ωB97M-V": 152.6, "Hartree–Fock": 157.6, "MP2": 151.9, "CCSD(T)": 152.9, "ZBL": 162.5, "Kr–C": 132.6, "Molière": 177.4}, {"distance_Å": 1.2, "r²SCAN": 99.83, "LDA": 96.19, "PBE0": 99.87, "ωB97M-V": 100.2, "Hartree–Fock": 105.4, "MP2": 99.56, "CCSD(T)": 100.5, "ZBL": 109.4, "Kr–C": 86.03, "Molière": 112.8}, {"distance_Å": 1.3, "r²SCAN": 65.34, "LDA": 62.01, "PBE0": 65.49, "ωB97M-V": 65.68, "Hartree–Fock": 71.03, "MP2": 64.6, "CCSD(T)": 65.93, "ZBL": 75.07, "Kr–C": 56.35, "Molière": 72.27}, {"distance_Å": 1.4, "r²SCAN": 42.61, "LDA": 39.59, "PBE0": 42.85, "ωB97M-V": 42.94, "Hartree–Fock": 48.23, "MP2": 41.73, "CCSD(T)": 43.01, "ZBL": 52.34, "Kr–C": 37.18, "Molière": 46.56}, {"distance_Å": 1.5, "r²SCAN": 27.56, "LDA": 24.83, "PBE0": 27.82, "ωB97M-V": 27.78, "Hartree–Fock": 32.85, "MP2": 26.66, "CCSD(T)": 27.91, "ZBL": 37.05, "Kr–C": 24.69, "Molière": 30.16}, {"distance_Å": 1.6, "r²SCAN": 17.57, "LDA": 15.09, "PBE0": 17.8, "ωB97M-V": 17.67, "Hartree–Fock": 21.83, "MP2": 16.91, "CCSD(T)": 17.8, "ZBL": 26.59, "Kr–C": 16.47, "Molière": 19.62}, {"distance_Å": 1.8, "r²SCAN": 5.971, "LDA": 4.098, "PBE0": 6.333, "ωB97M-V": 6.139, "Hartree–Fock": 9.663, "MP2": 4.786, "CCSD(T)": 6.043, "ZBL": 14.19, "Kr–C": 7.429, "Molière": 8.396}, {"distance_Å": 2.0, "r²SCAN": 0.864, "LDA": -0.639, "PBE0": 1.277, "ωB97M-V": 1.213, "Hartree–Fock": 4.123, "MP2": 0.614, "CCSD(T)": 1.194, "ZBL": 7.876, "Kr–C": 3.395, "Molière": 3.638}, {"distance_Å": 2.2, "r²SCAN": -1.159, "LDA": -2.436, "PBE0": -0.772, "ωB97M-V": -0.819, "Hartree–Fock": 1.622, "MP2": -1.725, "CCSD(T)": -0.959, "ZBL": 4.505, "Kr–C": 1.567, "Molière": 1.593}, {"distance_Å": 2.4, "r²SCAN": -1.812, "LDA": -3.019, "PBE0": -1.511, "ωB97M-V": -1.393, "Hartree–Fock": 0.427, "MP2": -1.769, "CCSD(T)": -1.666, "ZBL": 2.637, "Kr–C": 0.73, "Molière": 0.703}], "closest_approach": {"about": "The turning point of a head-on collision with that energy in the centre-of-mass frame, by interpolating each method's energies.", "values": [{"energy_eV": 1, "distance_Å": {"r²SCAN": 1.991, "LDA": 1.908, "PBE0": 2.019, "ωB97M-V": 2.014, "Hartree–Fock": 2.281, "MP2": 1.976, "CCSD(T)": 2.013, "ZBL": 2.779, "Kr–C": 2.317, "Molière": 2.314}, "formulas'_errors_in_%_of_r²SCAN's_distance": {"ZBL": 39.5, "Kr–C": 16.4, "Molière": 16.2}, "of_the_methods_but_Hartree–Fock": {"spread_in_%_of_r²SCAN's_distance": 5.6, "against_ZBL": "all stop the atoms closer together"}}, {"energy_eV": 3, "distance_Å": {"r²SCAN": 1.894, "LDA": 1.834, "PBE0": 1.91, "ωB97M-V": 1.906, "Hartree–Fock": 2.072, "MP2": 1.867, "CCSD(T)": 1.905, "ZBL": 2.351, "Kr–C": 2.032, "Molière": 2.047}, "formulas'_errors_in_%_of_r²SCAN's_distance": {"ZBL": 24.1, "Kr–C": 7.3, "Molière": 8.0}, "of_the_methods_but_Hartree–Fock": {"spread_in_%_of_r²SCAN's_distance": 4.1, "against_ZBL": "all stop the atoms closer together"}}, {"energy_eV": 10, "distance_Å": {"r²SCAN": 1.711, "LDA": 1.673, "PBE0": 1.717, "ωB97M-V": 1.713, "Hartree–Fock": 1.792, "MP2": 1.691, "CCSD(T)": 1.712, "ZBL": 1.917, "Kr–C": 1.725, "Molière": 1.759}, "formulas'_errors_in_%_of_r²SCAN's_distance": {"ZBL": 12.1, "Kr–C": 0.8, "Molière": 2.8}, "of_the_methods_but_Hartree–Fock": {"spread_in_%_of_r²SCAN's_distance": 2.6, "against_ZBL": "all stop the atoms closer together"}}, {"energy_eV": 30, "distance_Å": {"r²SCAN": 1.481, "LDA": 1.46, "PBE0": 1.483, "ωB97M-V": 1.483, "Hartree–Fock": 1.523, "MP2": 1.474, "CCSD(T)": 1.484, "ZBL": 1.563, "Kr–C": 1.452, "Molière": 1.501}, "formulas'_errors_in_%_of_r²SCAN's_distance": {"ZBL": 5.6, "Kr–C": -1.9, "Molière": 1.4}, "of_the_methods_but_Hartree–Fock": {"spread_in_%_of_r²SCAN's_distance": 1.6, "against_ZBL": "all stop the atoms closer together"}}, {"energy_eV": 100, "distance_Å": {"r²SCAN": 1.2, "LDA": 1.191, "PBE0": 1.2, "ωB97M-V": 1.2, "Hartree–Fock": 1.213, "MP2": 1.199, "CCSD(T)": 1.201, "ZBL": 1.224, "Kr–C": 1.165, "Molière": 1.227}, "formulas'_errors_in_%_of_r²SCAN's_distance": {"ZBL": 2.0, "Kr–C": -2.9, "Molière": 2.3}, "of_the_methods_but_Hartree–Fock": {"spread_in_%_of_r²SCAN's_distance": 0.9, "against_ZBL": "all stop the atoms closer together"}}, {"energy_eV": 300, "distance_Å": {"r²SCAN": 0.943, "LDA": 0.939, "PBE0": 0.942, "ωB97M-V": 0.943, "Hartree–Fock": 0.946, "MP2": 0.942, "CCSD(T)": 0.943, "ZBL": 0.954, "Kr–C": 0.919, "Molière": 0.986}, "formulas'_errors_in_%_of_r²SCAN's_distance": {"ZBL": 1.2, "Kr–C": -2.5, "Molière": 4.6}, "of_the_methods_but_Hartree–Fock": {"spread_in_%_of_r²SCAN's_distance": 0.4, "against_ZBL": "all stop the atoms closer together"}}, {"energy_eV": 1000, "distance_Å": {"r²SCAN": 0.703, "LDA": 0.701, "PBE0": 0.702, "ωB97M-V": 0.703, "Hartree–Fock": 0.704, "ZBL": 0.699, "Kr–C": 0.677, "Molière": 0.737}, "formulas'_errors_in_%_of_r²SCAN's_distance": {"ZBL": -0.6, "Kr–C": -3.7, "Molière": 4.8}, "of_the_methods_but_Hartree–Fock": {"spread_in_%_of_r²SCAN's_distance": 0.2, "against_ZBL": "all stop the atoms farther apart"}}, {"energy_eV": 3000, "distance_Å": {"r²SCAN": 0.505, "LDA": 0.504, "PBE0": 0.505, "ωB97M-V": 0.505, "Hartree–Fock": 0.506, "ZBL": 0.502, "Kr–C": 0.4886, "Molière": 0.528}, "formulas'_errors_in_%_of_r²SCAN's_distance": {"ZBL": -0.6, "Kr–C": -3.2, "Molière": 4.6}, "of_the_methods_but_Hartree–Fock": {"spread_in_%_of_r²SCAN's_distance": 0.2, "against_ZBL": "all stop the atoms farther apart"}}]}, "momentum_transfer_cross_section": {"about": "The classical scattering integral of 1 − cos θ over the impact area, at that energy in the centre-of-mass frame, by our own quadrature. A calculated curve counts only where it's positive, so the pair's attraction is left out. The nuclear stopping is the energy that the moving atom loses to one at rest, integrated over the impact area, and so is that area times half its loss in a head-on collision. It's for the elements' mean masses, and leaves out electronic stopping.", "values": [{"energy_eV": 100, "area_Å²": {"r²SCAN": 5.2, "LDA": 5.12, "PBE0": 5.2, "ωB97M-V": 5.21, "Hartree–Fock": 5.35, "MP2": 5.19, "CCSD(T)": 5.22, "ZBL": 5.44, "Kr–C": 4.87, "Molière": 5.33}, "formulas'_errors_in_%_of_r²SCAN's_area": {"ZBL": 4.6, "Kr–C": -6.3, "Molière": 2.5}, "nuclear_stopping": {"Ru on In": {"energy_in_the_laboratory_eV": 188, "eV_Å²": {"r²SCAN": 487.0, "ZBL": 509.0}}, "In on Ru": {"energy_in_the_laboratory_eV": 214, "eV_Å²": {"r²SCAN": 553.0, "ZBL": 579.0}}}}, {"energy_eV": 300, "area_Å²": {"r²SCAN": 3.32, "LDA": 3.29, "PBE0": 3.31, "ωB97M-V": 3.32, "Hartree–Fock": 3.35, "MP2": 3.32, "CCSD(T)": 3.32, "ZBL": 3.38, "Kr–C": 3.12, "Molière": 3.54}, "formulas'_errors_in_%_of_r²SCAN's_area": {"ZBL": 1.8, "Kr–C": -6.0, "Molière": 6.8}, "nuclear_stopping": {"Ru on In": {"energy_in_the_laboratory_eV": 564, "eV_Å²": {"r²SCAN": 932.0, "ZBL": 949.0}}, "In on Ru": {"energy_in_the_laboratory_eV": 641, "eV_Å²": {"r²SCAN": 1060.0, "ZBL": 1080.0}}}}, {"energy_eV": 1000, "area_Å²": {"r²SCAN": 1.87, "LDA": 1.86, "PBE0": 1.86, "ωB97M-V": 1.87, "Hartree–Fock": 1.87, "ZBL": 1.87, "Kr–C": 1.75, "Molière": 2.06}, "formulas'_errors_in_%_of_r²SCAN's_area": {"ZBL": 0.3, "Kr–C": -6.0, "Molière": 10.6}, "nuclear_stopping": {"Ru on In": {"energy_in_the_laboratory_eV": 1880, "eV_Å²": {"r²SCAN": 1750.0, "ZBL": 1750.0}}, "In on Ru": {"energy_in_the_laboratory_eV": 2136, "eV_Å²": {"r²SCAN": 1980.0, "ZBL": 1990.0}}}}, {"energy_eV": 3000, "area_Å²": {"r²SCAN": 1.03, "LDA": 1.02, "PBE0": 1.03, "ωB97M-V": 1.03, "Hartree–Fock": 1.03, "ZBL": 1.01, "Kr–C": 0.95, "Molière": 1.13}, "formulas'_errors_in_%_of_r²SCAN's_area": {"ZBL": -2.1, "Kr–C": -7.6, "Molière": 9.4}, "nuclear_stopping": {"Ru on In": {"energy_in_the_laboratory_eV": 5641, "eV_Å²": {"r²SCAN": 2890.0, "ZBL": 2830.0}}, "In on Ru": {"energy_in_the_laboratory_eV": 6408, "eV_Å²": {"r²SCAN": 3280.0, "ZBL": 3210.0}}}}]}, "electronic_states": {"about": "In r²SCAN. The screening is the energy as a share of the bare nuclei's repulsion. The spin is the excess of electrons with one spin over those with the other, or 2S. Where S² is well over S(S + 1), the determinant mixes several spin states, and its spin needn't be the true ground state's. Other methods' spins are given where their lowest configuration's differs. A dipole is positive if the second atom's end is. The next configuration's energy is over the lowest's, and is given only where one that was run lies within 1 eV. It has to differ in its numbers of σ, π, δ or φ electrons, or of doubly filled orbitals.", "values": [{"distance_Å": 0.35, "screening": 0.0954, "electrons": "36 σ, 38 π, 15 δ, 4 φ", "spin": 3, "S²": 3.78, "highest_filled_level_eV": -4.78, "dipole_D": -0.11, "starts_tried": 24}, {"distance_Å": 0.4, "screening": 0.0748, "electrons": "36 σ, 38 π, 15 δ, 4 φ", "spin": 3, "S²": 3.86, "highest_filled_level_eV": -5.01, "dipole_D": -2.08, "spin_in_other_methods": {"LDA": 1}, "next_configuration_eV": 0.47, "starts_tried": 18}, {"distance_Å": 0.45, "screening": 0.0604, "electrons": "36 σ, 38 π, 15 δ, 4 φ", "spin": 5, "S²": 8.78, "highest_filled_level_eV": -5.04, "dipole_D": -2.78, "spin_in_other_methods": {"LDA": 3, "ωB97M-V": 3}, "next_configuration_eV": 0.1, "starts_tried": 35}, {"distance_Å": 0.5, "screening": 0.0497, "electrons": "36 σ, 38 π, 17 δ, 2 φ", "spin": 5, "S²": 8.78, "highest_filled_level_eV": -5.17, "dipole_D": -3.17, "next_configuration_eV": 0.11, "starts_tried": 22}, {"distance_Å": 0.6, "screening": 0.0341, "electrons": "37 σ, 40 π, 16 δ", "spin": 1, "S²": 0.75, "highest_filled_level_eV": -4.73, "dipole_D": -1.43, "starts_tried": 12}, {"distance_Å": 0.7, "screening": 0.0229, "electrons": "37 σ, 40 π, 16 δ", "spin": 1, "S²": 0.75, "highest_filled_level_eV": -4.99, "dipole_D": -1.22, "starts_tried": 7}, {"distance_Å": 0.8, "screening": 0.0153, "electrons": "37 σ, 40 π, 16 δ", "spin": 1, "S²": 0.75, "highest_filled_level_eV": -5.34, "dipole_D": -1.54, "starts_tried": 7}, {"distance_Å": 0.9, "screening": 0.0106, "electrons": "37 σ, 40 π, 16 δ", "spin": 1, "S²": 0.75, "highest_filled_level_eV": -5.6, "dipole_D": -2.15, "starts_tried": 10}, {"distance_Å": 1.0, "screening": 0.00752, "electrons": "37 σ, 40 π, 16 δ", "spin": 1, "S²": 0.76, "highest_filled_level_eV": -5.38, "dipole_D": -2.57, "starts_tried": 14}, {"distance_Å": 1.1, "screening": 0.0054, "electrons": "37 σ, 40 π, 16 δ", "spin": 1, "S²": 0.9, "highest_filled_level_eV": -4.88, "dipole_D": -1.86, "next_configuration_eV": 0.87, "starts_tried": 14}, {"distance_Å": 1.2, "screening": 0.00386, "electrons": "37 σ, 40 π, 16 δ", "spin": 1, "S²": 0.82, "highest_filled_level_eV": -4.5, "dipole_D": -1.24, "next_configuration_eV": 0.82, "starts_tried": 13}, {"distance_Å": 1.3, "screening": 0.00274, "electrons": "37 σ, 40 π, 16 δ", "spin": 1, "S²": 0.77, "highest_filled_level_eV": -4.28, "dipole_D": -0.98, "starts_tried": 14}, {"distance_Å": 1.4, "screening": 0.00192, "electrons": "37 σ, 40 π, 16 δ", "spin": 1, "S²": 0.76, "highest_filled_level_eV": -4.13, "dipole_D": -1.19, "starts_tried": 14}, {"distance_Å": 1.5, "screening": 0.00133, "electrons": "37 σ, 40 π, 16 δ", "spin": 1, "S²": 0.75, "highest_filled_level_eV": -3.99, "dipole_D": -1.26, "spin_in_other_methods": {"Hartree–Fock": 3}, "next_configuration_eV": 0.74, "starts_tried": 14}, {"distance_Å": 1.6, "screening": 0.000906, "electrons": "37 σ, 40 π, 16 δ", "spin": 1, "S²": 0.81, "highest_filled_level_eV": -3.43, "dipole_D": -0.97, "spin_in_other_methods": {"Hartree–Fock": 3}, "next_configuration_eV": 0.14, "starts_tried": 20}, {"distance_Å": 1.8, "screening": 0.000346, "electrons": "38 σ, 40 π, 15 δ", "spin": 3, "S²": 3.78, "highest_filled_level_eV": -4.11, "dipole_D": 0.31, "spin_in_other_methods": {"LDA": 1, "PBE0": 1, "ωB97M-V": 1, "MP2": 1, "CCSD(T)": 1}, "next_configuration_eV": 0.05, "starts_tried": 21}, {"distance_Å": 2.0, "screening": 5.57e-05, "electrons": "38 σ, 40 π, 15 δ", "spin": 3, "S²": 3.79, "highest_filled_level_eV": -4.15, "dipole_D": 0.28, "spin_in_other_methods": {"LDA": 1, "ωB97M-V": 1}, "next_configuration_eV": 0.12, "starts_tried": 21}, {"distance_Å": 2.2, "screening": -8.21e-05, "electrons": "38 σ, 40 π, 15 δ", "spin": 3, "S²": 3.8, "highest_filled_level_eV": -3.83, "dipole_D": 0.34, "next_configuration_eV": 0.19, "starts_tried": 20}, {"distance_Å": 2.4, "screening": -0.00014, "electrons": "39 σ, 40 π, 14 δ", "spin": 3, "S²": 3.85, "highest_filled_level_eV": -4.07, "dipole_D": -0.74, "next_configuration_eV": 0.05, "starts_tried": 21}]}, "convergence_with_the_basis": [{"distance_Å": 0.5, "r²SCAN_eV": {"double_zeta": 3112.9, "triple_zeta": 3086.6, "quadruple_zeta": 3072.5}, "triple_over_quadruple_in_%": 0.5}, {"distance_Å": 0.9, "r²SCAN_eV": {"double_zeta": 370.2, "triple_zeta": 364.2, "quadruple_zeta": 362.4}, "triple_over_quadruple_in_%": 0.5}, {"distance_Å": 1.5, "r²SCAN_eV": {"double_zeta": 28.12, "triple_zeta": 27.56, "quadruple_zeta": 27.48}, "triple_over_quadruple_in_%": 0.3}, {"distance_Å": 1.8, "r²SCAN_eV": {"double_zeta": 6.086, "triple_zeta": 5.971, "quadruple_zeta": 5.942}, "triple_over_quadruple_in_%": 0.5}], "against_VASP": {"about": "How close VASP's PAW files can come. These are other runs than those above: r²SCAN without spin and with Fermi smearing of 0.3 eV, for the pair and its atoms, so that both codes treat spin and occupations alike. The values are free energies. VASP had its PBE-made files, a cubic box of 11 Å and the stated cutoff. Its error is against PySCF with all electrons, and includes those of its frozen cores, its overlapping spheres, its cutoff and its box, and that of PySCF's basis. The box's reached 3.5% in tests with Cs, at 3 eV. VASP's error is given as a percentage only where the all-electron repulsion is over 3 eV. A null is a run that didn't converge or finish, as VASP's may not where its spheres overlap far.", "values": [{"distance_Å": 1.0, "all_electrons_eV": 232.2, "VASP_eV": {"Ru and In at 400 eV": 30.31, "Ru_pv and In_d at 400 eV": 111.2, "Ru_sv_GW and In_sv_GW at 900 eV": 268.3}, "error_in_%": {"Ru and In at 400 eV": -86.9, "Ru_pv and In_d at 400 eV": -52.1, "Ru_sv_GW and In_sv_GW at 900 eV": 15.6}}, {"distance_Å": 1.1, "all_electrons_eV": 151.2, "VASP_eV": {"Ru and In at 400 eV": 20.75, "Ru_pv and In_d at 400 eV": 69.61, "Ru_sv_GW and In_sv_GW at 900 eV": 163.5}, "error_in_%": {"Ru and In at 400 eV": -86.3, "Ru_pv and In_d at 400 eV": -54.0, "Ru_sv_GW and In_sv_GW at 900 eV": 8.2}}, {"distance_Å": 1.2, "all_electrons_eV": 98.64, "VASP_eV": {"Ru and In at 400 eV": 14.42, "Ru_pv and In_d at 400 eV": 46.37, "Ru_sv_GW and In_sv_GW at 900 eV": 102.2}, "error_in_%": {"Ru and In at 400 eV": -85.4, "Ru_pv and In_d at 400 eV": -53.0, "Ru_sv_GW and In_sv_GW at 900 eV": 3.6}}, {"distance_Å": 1.3, "all_electrons_eV": 64.13, "VASP_eV": {"Ru and In at 400 eV": 10.13, "Ru_pv and In_d at 400 eV": 32.88, "Ru_sv_GW and In_sv_GW at 900 eV": 65.24}, "error_in_%": {"Ru and In at 400 eV": -84.2, "Ru_pv and In_d at 400 eV": -48.7, "Ru_sv_GW and In_sv_GW at 900 eV": 1.7}}, {"distance_Å": 1.4, "all_electrons_eV": 41.41, "VASP_eV": {"Ru and In at 400 eV": 7.167, "Ru_pv and In_d at 400 eV": 24.12, "Ru_sv_GW and In_sv_GW at 900 eV": 41.82}, "error_in_%": {"Ru and In at 400 eV": -82.7, "Ru_pv and In_d at 400 eV": -41.8, "Ru_sv_GW and In_sv_GW at 900 eV": 1.0}}, {"distance_Å": 1.5, "all_electrons_eV": 26.36, "VASP_eV": {"Ru and In at 400 eV": 5.032, "Ru_pv and In_d at 400 eV": 17.62, "Ru_sv_GW and In_sv_GW at 900 eV": 26.52}, "error_in_%": {"Ru and In at 400 eV": -80.9, "Ru_pv and In_d at 400 eV": -33.1, "Ru_sv_GW and In_sv_GW at 900 eV": 0.6}}, {"distance_Å": 1.6, "all_electrons_eV": 16.26, "VASP_eV": {"Ru and In at 400 eV": 3.364, "Ru_pv and In_d at 400 eV": 12.35, "Ru_sv_GW and In_sv_GW at 900 eV": 16.33}, "error_in_%": {"Ru and In at 400 eV": -79.3, "Ru_pv and In_d at 400 eV": -24.1, "Ru_sv_GW and In_sv_GW at 900 eV": 0.4}}, {"distance_Å": 1.8, "all_electrons_eV": 4.904, "VASP_eV": {"Ru and In at 400 eV": 0.716, "Ru_pv and In_d at 400 eV": 4.484, "Ru_sv_GW and In_sv_GW at 900 eV": 4.905}, "error_in_%": {"Ru and In at 400 eV": -85.4, "Ru_pv and In_d at 400 eV": -8.6, "Ru_sv_GW and In_sv_GW at 900 eV": 0.0}}, {"distance_Å": 2.0, "all_electrons_eV": -0.03, "VASP_eV": {"Ru and In at 400 eV": -1.18, "Ru_pv and In_d at 400 eV": 0.0, "Ru_sv_GW and In_sv_GW at 900 eV": -0.038}}, {"distance_Å": 2.2, "all_electrons_eV": -1.96, "VASP_eV": {"Ru and In at 400 eV": -2.238, "Ru_pv and In_d at 400 eV": -1.93, "Ru_sv_GW and In_sv_GW at 900 eV": -1.964}}, {"distance_Å": 2.4, "all_electrons_eV": -2.534, "VASP_eV": {"Ru and In at 400 eV": -2.604, "Ru_pv and In_d at 400 eV": -2.518, "Ru_sv_GW and In_sv_GW at 900 eV": -2.532}}]}, "notes_on_the_results": {"doubts": ["At 1.4, 1.5, 1.6 Å a coupled-cluster amplitude is over 0.25, so one determinant describes the pair poorly, and MP2 and CCSD(T) are less sure there."]}, "run_times": ["a free atom's levels in PySCF, in r²SCAN and then Hartree–Fock, to choose its frozen core, 2 runs (1 atoms): 3 to 31 s each on 16 vCPUs (AMD EPYC).", "all-electron runs of a free atom in PySCF: a search of its configurations in r²SCAN, and then LDA, PBE0, ωB97M-V, Hartree–Fock, MP2 and CCSD(T), 2 runs (1 atoms): 30 to 635 s each on 16 vCPUs (AMD EPYC).", "all-electron runs of the pair at each distance in PySCF: a search of its configurations in r²SCAN, and then LDA, PBE0, ωB97M-V, Hartree–Fock, MP2 and CCSD(T) (2 atoms): 6,793 s on 32 vCPUs (AMD EPYC).", "a search of the pair's configurations, in all-electron Hartree–Fock in PySCF (2 atoms): 3,894 s on 16 vCPUs (Intel Xeon).", "all-electron runs of a free atom in PySCF, from each high-spin filling of its s and d orbitals: r²SCAN, LDA, PBE0, ωB97M-V, Hartree–Fock, MP2 and CCSD(T) (1 atoms): 484 s on 16 vCPUs (AMD EPYC).", "all-electron r²SCAN single points without spin in PySCF, of the pair and its atoms (2 atoms): 131 s on 16 vCPUs (AMD EPYC)."]}